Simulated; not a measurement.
{"formula": "Y4CTe2S", "space_group": "P2/m", "property": "electric field gradients and quadrupole couplings", "method": {"name": "r²SCAN", "program": "dft", "known_error": "In our tests on 74 crystals, 83 quadrupole couplings of various elements lay typically 10% from the measured ones, and within 25% four times in five, though small ones can be far off."}, "notes": ["The gradients are for atoms at rest. Vzz is the tensor's principal value of largest size. A coupling is the size of eQVzz/h, for the isotope's tabulated quadrupole moment Q (Stone, IAEA, INDC(NDS)-0833, 2021). A site's number counts its element's sites in the structure's order.", "Spin–orbit coupling is left out, which can move the gradients at and beside Te. In our tests it moved some heavy elements' by next to nothing, and Bi's in Bi₂Se₃ by over half."], "caution": "Some of these results are doubtful; see the notes after them.", "values": {"sites": {"Y1": {"Vzz_1e21_V_per_m2": -3.98, "asymmetry": 0.54}, "Y2": {"Vzz_1e21_V_per_m2": 3.55, "asymmetry": 0.4}, "C": {"Vzz_1e21_V_per_m2": -0.24, "asymmetry": 0.15}, "Te1": {"Vzz_1e21_V_per_m2": 10.1, "asymmetry": 0.48}, "Te2": {"Vzz_1e21_V_per_m2": 10.4, "asymmetry": 0.59}, "S": {"Vzz_1e21_V_per_m2": -1.11, "asymmetry": 0.64, "Vzz_axis": "at 67° to its shortest bond (to Y)", "isotope": "33S", "quadrupole_coupling_size_MHz": 1.86, "highest_NQR_line_MHz": 0.994}}}, "structure": {"cell": {"a": 6.931, "b": 3.955, "c": 7.316, "beta": 108.14}, "sites": [["Y", "2m", 0.2401, 0, 0.802], ["Y", "2n", 0.2089, 0.5, 0.194], ["C", "1a", 0, 0, 0], ["Te", "1f", 0, 0.5, 0.5], ["Te", "1g", 0.5, 0, 0.5], ["S", "1e", 0.5, 0.5, 0]], "relaxed_in": "r²SCAN", "starting_structure": "a calculated one from the Alexandria database"}, "ground_state": {"method": "r²SCAN", "program": "dft", "energy_above_hull_meV_per_atom": 15, "magnetic_order": "none"}, "notes_on_the_results": {"notes": ["By Löwdin's projections, S's p orbital along the axis of Vzz holds 1.61 electrons, and the two across it 1.56 each on average. These counts move charge from anions to cations, so they compare only between sites with like neighbours, and to about 0.03 electron. In our tests an imbalance of under 0.2 electron followed the gradient poorly.", "At Y1, Y2, C, Te1 and Te2, a coarser mesh of k-points may change the gradient by up to a quarter, or by 0.04 × 10²¹ V/m² where it is small."]}, "run_times": {"this_property": ["r²SCAN single point with electric field gradients, 2 runs (8 atoms): 11 s (1,008 k-points) and 26 s (2,112 k-points) on 16 vCPUs (AMD EPYC).", "r²SCAN single point (8 atoms, 480 k-points): 13 s on 16 vCPUs (AMD EPYC).", "Together these used 13 vCPU-minutes."]}}